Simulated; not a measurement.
{"material": "CuAu(101) on C(001) (diamond structure)", "family": "metal films on covalent crystals", "design": {"metal": "CuAu(101)", "substrate": "diamond(001)"}, "interface": "CuAu(101) on C(001) (diamond structure)", "metal_structure": "L1₀", "model": "A clean film on a clean face, at 0 K. It is strained to a common cell with at least six of its atoms to a layer, and never to a smaller one or a multiple of that, even where the two lattices match, so it usually meets the face at many different sites. The work of adhesion is the work to part them, or twice the metal's surface energy if that is less. The contact angle follows from it by the Young–Dupré equation.", "method": "r²SCAN+rVV10 with PAW at 450 eV, in the DFT code. The learned potential PET-MAD searched for the face's reconstruction and the film's placing, and DFT relaxed the lowest that it found, with the ceramic's lower half held and the film's outer layers rigid. There is no dipole correction. Each material's crystal and surface energy, and an insulator's band edges, were calculated once beforehand, and aren't among this design's timed runs.", "check_against_measurements": {"summary": "This method failed its check. The work of adhesion was compared with published wetting, mostly read at second hand. Nearly all is of liquid drops, whose works were divided by 0.78, the median ratio of the liquids' measured tensions to the calculated surface energies. On 27 pairs, changes were 0.65 J/m² off, where 0.45 was allowed and predicting none gives 0.61, and the values were 0.7 J/m² too high on average, perhaps because the measured faces were oxidised. Changes of metal on one crystal were 0.44 off, against 0.70, and changes of crystal 0.92, against 0.36. The angle was not scored, and the height and the barrier are unchecked. Only six of the listed crystals were compared, and no film of Sb, Bi or a compound.", "properties": {}}, "warnings": ["The film is perfectly ordered, and none of its elements is let gather at a face. Its contact angle is only formal."], "caution": "Some of these results are doubtful; see the notes after them.", "work_of_adhesion_J_per_m2": 2.68, "work_to_part_J_per_m2": 2.68, "work_to_part_before_sides_relax_J_per_m2": 3.68, "work_to_part_by_PET_MAD_J_per_m2": 1.88, "given_back_as_sides_relax_J_per_m2": {"film": 0.13, "ceramic": 0.87}, "contact_angle_degrees": 25, "metal_surface_energy_J_per_m2": 1.41, "ceramic_surface_energy_mean_of_both_faces_J_per_m2": 5.57, "first_layer_above_highest_ceramic_atom_angstrom": 1.94, "first_layer_to_nearest_ceramic_atom": {"Au–C": {"least_angstrom": 2.12, "mean_angstrom": 2.18, "film_atoms": 4, "film_atoms_near_the_least": 4, "near_means_within_angstrom": 0.35}, "Cu–C": {"least_angstrom": 2.0, "mean_angstrom": 2.02, "film_atoms": 4, "film_atoms_near_the_least": 4, "near_means_within_angstrom": 0.35}}, "in_the_top_angstrom_of_a_cell_of_the_bare_face": "4 C", "area_angstrom2": 50.6, "film_principal_strains": [0.0544, -0.0697], "angle_as_laid_between_film_shortest_in_plane_bond_and_face_shortest_repeat_degrees": 26.6, "k_mesh": [5, 3, 1], "electron_barrier_with_HSE06_edges_eV": 4.43, "ceramic_HSE06_gap_on_its_mesh_eV": 5.34, "barrier_range_over_the_middle_atoms_eV": 0.37, "barrier_definition": "The bulk's HSE06 conduction edge, lined up on the electrostatic potential at the slab's middle atoms, less the slab's r²SCAN+rVV10 Fermi level. The range is the span of those atoms' line-ups. That span is between single sites of a thin, relaxed slab, and isn't the mean's error. In 173 test designs the innermost atoms alone moved the mean by at most about 0.25 eV.", "bulk_HSE06_and_r2SCAN_edges_seconds_on_16_CPUs": 7, "crystals": ["CuAu is indexed in P4/mmm, with a = 2.845 Å, c = 3.533 Å, as DFT relaxed it. It started from the Crystallography Open Database's entry 9004223, which PET-MAD relaxed first."], "structure_relaxed_by_PET_MAD": {"cell_angstrom": [[5.032, 0.0, 0.0], [0.0, 10.064, 0.0], [0.0, 0.0, 27.492]], "elements": ["C", "C", "C", "C", "C", "C", "C", "C", "C", "C", "C", "C", "C", "C", "C", "C", "C", "C", "C", "C", "C", "C", "C", "C", "C", "C", "C", "C", "C", "C", "C", "C", "C", "C", "C", "C", "C", "C", "C", "C", "C", "C", "C", "C", "C", "C", "C", "C", "C", "C", "C", "C", "C", "C", "C", "C", "C", "C", "C", "C", "C", "C", "C", "C", "C", "C", "C", "C", "C", "C", "C", "C", "C", "C", "C", "C", "C", "C", "C", "C", "Cu", "Cu", "Cu", "Cu", "Au", "Au", "Au", "Au", "Cu", "Cu", "Cu", "Cu", "Au", "Au", "Au", "Au", "Cu", "Cu", "Cu", "Cu", "Au", "Au", "Au", "Au", "Cu", "Cu", "Cu", "Cu", "Au", "Au", "Au", "Au"], "positions_angstrom": [[0.687, 1.26, 5.5], [0.687, 3.776, 5.5], [0.687, 6.292, 5.5], [0.687, 8.807, 5.5], [4.344, 1.26, 5.5], [4.344, 3.776, 5.5], [4.344, 6.292, 5.5], [4.344, 8.808, 5.5], [1.165, 0.002, 6.179], [1.165, 2.517, 6.179], [1.165, 5.033, 6.179], [1.165, 7.549, 6.179], [3.866, 0.002, 6.179], [3.866, 2.518, 6.179], [3.866, 5.034, 6.179], [3.866, 7.549, 6.179], [5.031, 0.001, 7.237], [5.031, 2.517, 7.237], [5.031, 5.033, 7.237], [5.031, 7.549, 7.237], [2.516, 0.001, 6.983], [2.516, 2.517, 6.983], [2.516, 5.033, 6.983], [2.516, 7.549, 6.983], [2.516, 1.259, 7.928], [2.516, 3.775, 7.928], [2.516, 6.291, 7.928], [2.516, 8.806, 7.928], [5.032, 1.259, 8.072], [5.032, 3.775, 8.072], [5.032, 6.291, 8.072], [5.032, 8.807, 8.072], [1.258, 1.258, 8.896], [1.258, 3.774, 8.896], [1.258, 6.29, 8.896], [1.258, 8.806, 8.896], [3.774, 1.258, 8.896], [3.774, 3.774, 8.896], [3.774, 6.29, 8.896], [3.774, 8.806, 8.896], [1.28, -0.001, 9.785], [1.281, 2.516, 9.785], [1.281, 5.032, 9.786], [1.281, 7.548, 9.786], [3.749, -0.0, 9.785], [3.75, 2.516, 9.785], [3.75, 5.033, 9.786], [3.751, 7.548, 9.785], [-0.001, -0.0, 10.618], [-0.001, 2.517, 10.617], [0.0, 5.034, 10.619], [0.0, 7.548, 10.618], [2.514, 0.0, 10.734], [2.515, 2.516, 10.735], [2.515, 5.032, 10.736], [2.516, 7.548, 10.736], [2.513, 1.259, 11.663], [2.513, 3.774, 11.665], [2.516, 6.289, 11.666], [2.516, 8.807, 11.664], [5.031, 8.804, 11.464], [5.03, 1.258, 11.461], [5.033, 3.775, 11.463], [5.034, 6.294, 11.466], [1.163, 1.262, 12.474], [1.164, 3.774, 12.478], [1.168, 6.289, 12.478], [1.166, 8.807, 12.475], [3.86, 1.254, 12.47], [3.86, 3.776, 12.472], [3.866, 6.289, 12.477], [3.865, 8.808, 12.476], [0.778, 0.002, 13.239], [0.77, 2.517, 13.259], [0.796, 5.033, 13.267], [0.81, 7.549, 13.269], [4.245, -0.003, 13.262], [4.238, 2.512, 13.236], [4.258, 5.031, 13.242], [4.22, 7.549, 13.268], [5.113, 7.579, 15.215], [6.359, 15.175, 15.197], [3.899, 9.916, 15.22], [6.034, 12.712, 15.222], [6.423, 10.151, 15.302], [7.611, 7.572, 15.028], [3.503, 12.435, 15.272], [3.828, 15.138, 15.355], [6.58, 8.56, 17.45], [7.88, 16.22, 17.524], [5.243, 11.28, 17.419], [4.202, 13.698, 17.582], [4.067, 8.613, 17.502], [5.373, 16.186, 17.52], [7.756, 11.059, 17.6], [6.708, 13.686, 17.491], [4.344, 7.187, 19.776], [5.602, 14.735, 19.776], [8.118, 9.703, 19.776], [6.86, 12.219, 19.776], [5.602, 9.703, 19.776], [6.86, 7.187, 19.776], [4.344, 12.219, 19.776], [8.118, 14.735, 19.776], [5.828, 8.177, 21.992], [7.086, 15.725, 21.992], [4.57, 10.693, 21.992], [8.344, 13.209, 21.992], [8.344, 8.177, 21.992], [4.57, 15.725, 21.992], [7.086, 10.693, 21.992], [5.828, 13.209, 21.992]]}, "structure_relaxed_by_DFT": {"cell_angstrom": [[5.032, 0.0, 0.0], [0.0, 10.064, 0.0], [0.0, 0.0, 27.492]], "elements": ["C", "C", "C", "C", "C", "C", "C", "C", "C", "C", "C", "C", "C", "C", "C", "C", "C", "C", "C", "C", "C", "C", "C", "C", "C", "C", "C", "C", "C", "C", "C", "C", "C", "C", "C", "C", "C", "C", "C", "C", "C", "C", "C", "C", "C", "C", "C", "C", "C", "C", "C", "C", "C", "C", "C", "C", "C", "C", "C", "C", "C", "C", "C", "C", "C", "C", "C", "C", "C", "C", "C", "C", "C", "C", "C", "C", "C", "C", "C", "C", "Cu", "Cu", "Cu", "Cu", "Au", "Au", "Au", "Au", "Cu", "Cu", "Cu", "Cu", "Au", "Au", "Au", "Au", "Cu", "Cu", "Cu", "Cu", "Au", "Au", "Au", "Au", "Cu", "Cu", "Cu", "Cu", "Au", "Au", "Au", "Au"], "positions_angstrom": [[0.687, 1.26, 5.5], [0.687, 3.776, 5.5], [0.687, 6.292, 5.5], [0.687, 8.807, 5.5], [4.344, 1.26, 5.5], [4.344, 3.776, 5.5], [4.344, 6.292, 5.5], [4.344, 8.808, 5.5], [1.165, 0.002, 6.179], [1.165, 2.517, 6.179], [1.165, 5.033, 6.179], [1.165, 7.549, 6.179], [3.866, 0.002, 6.179], [3.866, 2.518, 6.179], [3.866, 5.034, 6.179], [3.866, 7.549, 6.179], [5.031, 0.001, 7.237], [5.031, 2.517, 7.237], [5.031, 5.033, 7.237], [5.031, 7.549, 7.237], [2.516, 0.001, 6.983], [2.516, 2.517, 6.983], [2.516, 5.033, 6.983], [2.516, 7.549, 6.983], [2.516, 1.259, 7.928], [2.516, 3.775, 7.928], [2.516, 6.291, 7.928], [2.516, 8.806, 7.928], [5.032, 1.259, 8.072], [5.032, 3.775, 8.072], [5.032, 6.291, 8.072], [5.032, 8.807, 8.072], [1.258, 1.258, 8.896], [1.258, 3.774, 8.896], [1.258, 6.29, 8.896], [1.258, 8.806, 8.896], [3.774, 1.258, 8.896], [3.774, 3.774, 8.896], [3.774, 6.29, 8.896], [3.774, 8.806, 8.896], [1.281, 0.0, 9.783], [1.281, 2.517, 9.783], [1.281, 5.033, 9.784], [1.282, 7.548, 9.784], [3.748, 0.0, 9.785], [3.747, 2.517, 9.783], [3.748, 5.033, 9.786], [3.749, 7.549, 9.784], [-0.001, 0.0, 10.615], [-0.003, 2.518, 10.612], [-0.001, 5.035, 10.617], [0.0, 7.55, 10.615], [2.511, 0.001, 10.739], [2.513, 2.518, 10.738], [2.512, 5.034, 10.74], [2.516, 7.55, 10.739], [2.509, 1.26, 11.67], [2.509, 3.775, 11.672], [2.515, 6.294, 11.673], [2.514, 8.808, 11.671], [5.031, 8.806, 11.462], [5.027, 1.26, 11.456], [5.029, 3.775, 11.458], [5.033, 6.296, 11.463], [1.161, 1.266, 12.476], [1.164, 3.772, 12.477], [1.17, 6.298, 12.48], [1.168, 8.804, 12.479], [3.854, 1.254, 12.464], [3.854, 3.78, 12.47], [3.864, 6.294, 12.475], [3.862, 8.811, 12.472], [0.771, 0.005, 13.237], [0.752, 2.52, 13.256], [0.791, 5.034, 13.249], [0.794, 7.552, 13.269], [4.251, 0.004, 13.246], [4.229, 2.515, 13.232], [4.27, 5.035, 13.233], [4.221, 7.555, 13.268], [5.296, 7.612, 15.254], [6.532, 15.189, 15.144], [3.965, 9.983, 15.22], [5.771, 12.71, 15.249], [6.48, 10.138, 15.254], [7.783, 7.583, 15.022], [3.248, 12.505, 15.165], [4.014, 15.156, 15.337], [6.688, 8.51, 17.386], [7.943, 16.211, 17.463], [5.295, 11.23, 17.398], [4.285, 13.647, 17.508], [4.174, 8.614, 17.476], [5.432, 16.142, 17.512], [7.806, 11.029, 17.544], [6.787, 13.661, 17.43], [4.37, 7.147, 19.714], [5.628, 14.695, 19.714], [8.143, 9.663, 19.714], [6.886, 12.179, 19.714], [5.628, 9.663, 19.714], [6.885, 7.147, 19.714], [4.37, 12.179, 19.714], [8.143, 14.695, 19.714], [5.854, 8.137, 21.93], [7.112, 15.685, 21.93], [4.596, 10.653, 21.93], [8.37, 13.169, 21.93], [8.37, 8.137, 21.93], [4.596, 15.685, 21.93], [7.112, 10.653, 21.93], [5.854, 13.169, 21.93]]}, "notes_on_the_results": {"warnings": ["The first layer's atoms have moved sideways against one another by 0.9 Å in rms, so that layer has turned or rearranged under the rest of the film, and the results are for that structure. In PET-MAD this placing takes 1.88 J/m² to part, against a median of 1.85 for all 16."]}, "run_times": ["search of a film's placings with PET-MAD (112 atoms): 106 s on 16 vCPUs (AMD EPYC).", "r²SCAN+rVV10 relaxation of a slab, 5 runs (32 to 112 atoms): 46 to 264 s each on 16 vCPUs (AMD EPYC, Intel Xeon).", "r²SCAN+rVV10 levels of a slab (112 atoms): 86 s on 16 vCPUs (AMD EPYC)."]}